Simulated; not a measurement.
{"formula": "LaRhPd2Al4", "space_group": "R-3m", "property": "relaxed structure and formation energy", "method": {"name": "r²SCAN", "program": "dft", "known_error": "On alloys and other crystals with few anions or none in our tests, it missed measured formation enthalpies by 0.05 eV per atom and volumes by 1.5% on average. Its competing phases and elements may have used any of our builds. Put on one zero, their energies agreed within 0.13 meV per atom in nine of ten, but about one magnetic run in fifty ended in another state."}, "notes": ["A learned potential took the relaxation's first steps, and DFT finished it. No distortion of lower symmetry was looked for, except any that an order of spins or orbitals brings, so the crystal may be unstable against one.", "The hull is built from a list of measured and predicted phases of these elements, in the same method. Most of those were relaxed by a learned potential and then loosely by DFT, which in a few left the potential's cell as it was.", "In our tests the cohesive energies of 22 transition metals missed by 0.4 eV per atom on average, and a compound carries its elements' errors in proportion.", "The states at the Fermi level are averaged over about 0.1 eV.", "A label such as Al1 counts that element's sites, in the structure's order.", "Our list of phases has no other structure of this formula, so none was compared."], "structure": {"cell": {"a": 4.239, "c": 27.795}, "sites": [["La", "3a", 0, 0, 0], ["Rh", "3b", 0, 0, 0.5], ["Pd", "6c", 0, 0, 0.2296], ["Al", "6c", 0, 0, 0.1352], ["Al", "6c", 0, 0, 0.4088]], "relaxed_in": "r²SCAN", "before_relaxation": {"source": "a calculated one from the Alexandria database", "space_group": "R-3m", "cell": {"a": 4.274, "c": 27.575}, "sites": [["La", "3a", 0, 0, 0], ["Rh", "3b", 0, 0, 0.5], ["Pd", "6c", 0, 0, 0.2309], ["Al", "6c", 0, 0, 0.1347], ["Al", "6c", 0, 0, 0.4073]]}}, "values": {"formation_energy_eV_per_atom": -0.861, "energy_above_hull_meV_per_atom": 89, "cohesive_energy_eV_per_atom": 4.85, "band_gap_eV": 0.0, "states_at_fermi_level_per_eV_per_atom": 0.42, "unenhanced_sommerfeld_coefficient_mJ_per_K2_per_mol_of_atoms": 0.98, "density_g_per_cm3": 6.48, "volume_Å3_per_atom": 18.02, "magnetic_order": "none", "dimensions_of_bonding": 3, "is_polar": false, "nearest_neighbours_Å": {"Rh–Al": 2.53, "Pd–Al": 2.57, "La–Al": 3.22}, "neighbours": {"La": "6 Al at 3.22 Å [octahedron, angles 82 to 98°]", "Rh": "8 Al (2 at 2.53 and 6 at 2.60 Å) and 6 Pd at 3.01 Å", "Pd": "7 Al (3 at 2.57, 3 at 2.60 and 1 at 2.62 Å) and 3 Rh at 3.01 Å", "Al1": "3 Rh at 2.60 Å, 4 Pd (3 at 2.60 and 1 at 2.62 Å) and 6 Al (3 at 2.96 and 3 at 3.01 Å)", "Al2": "1 Rh at 2.53 Å, 3 Pd at 2.57 Å, 3 Al at 2.96 Å and 3 La at 3.22 Å"}, "shortest_distances_of_other_pairs_Å": {"La–Pd": 3.78}, "lowest_mixture_of_other_formulas": [{"formula": "LaPd2Al3", "space_group": "P6/mmm", "share_of_atoms": 0.75, "formation_energy_eV_per_atom": -0.877, "structure_is_from": "the Materials Project"}, {"formula": "RhAl", "space_group": "Pm-3m", "share_of_atoms": 0.25, "formation_energy_eV_per_atom": -1.167, "structure_is_from": "the Materials Project"}], "energy_above_that_mixture_meV_per_atom": 89}, "notes_on_the_results": {"notes": ["The formation energy is relative to double hcp La, fcc Rh, fcc Pd (ferromagnetic in r²SCAN, unlike the real metal; the moments lower that metal by about 10 meV per Pd atom) and fcc Al.", "No lower state came from starting with parallel or opposed spins."]}, "run_times": {"relaxation_and_ground_state": ["The learned potential PET-MAD, first guess at the structure, which DFT may not use (8 atoms): 13 s on 4 vCPUs (Intel Xeon).", "r²SCAN single point, 7 runs (8 atoms): from 7 s (338 k-points, light settings) to 16 s (338 k-points, spin-polarised, light settings) on 4 vCPUs (AMD EPYC), summing to 75 s.", "r²SCAN single point, 3 runs (16 atoms, spin-polarised, light settings): from 9 s (169 k-points) to 17 s (196 k-points) on 16 vCPUs (AMD EPYC), summing to 41 s.", "r²SCAN relaxation (8 atoms, 338 k-points, 5 steps): 8 s on 16 vCPUs (AMD EPYC).", "r²SCAN single point with band energies (8 atoms, 392 k-points, bands at 180 k-points): 6 s on 16 vCPUs (AMD EPYC).", "Together these used 21 vCPU-minutes."]}}